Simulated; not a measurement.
{"property": "adsorption energy", "adsorbate": "HBr", "adsorbate_name": "hydrogen bromide", "adsorbate_formula": "HBr", "surface": "bare monoclinic WO₃(001)", "series": ["Adsorption of the hydrogen halides on bare monoclinic WO₃(001), changing the halogen", "Adsorption of HBr on bare oxides, changing the oxide"], "definition": "The energy of the slab with one adsorbate, less those of the relaxed clean slab and the free adsorbate, so that a negative one means binding. It has no zero-point, thermal or spin–orbit term.", "method": "Plane-wave PAW DFT, with a dipole correction and Gaussian smearing of 0.01 eV, extrapolated to none. r²SCAN+rVV10 relaxed the slabs at a cutoff of 570 eV with a shifted 2×2 mesh. rev-vdW-DF2, RPBE-D3, HSE06-D3 and ωB97M-V are self-consistent single points on those structures, at 510 eV (570 for ωB97M-V). D3 is the dftd3 library's, with zero damping for RPBE and Becke–Johnson damping for HSE06. The free adsorbate is in a box, at Γ. The DFT code's cutoffs are the middle of a smooth edge, and its single points have its search for lower electronic states. The slab's runs have no spin, and that with the adsorbate was tested for a magnetic state.", "slab": "The slab was cut from the bulk crystal, with 4 layers of octahedra, of which the lowest 2 are held. Half of the outer W keep their upright O. Its back is bare and relaxed. Its cell has 96 O and 32 W, and one adsorbate on one side, which is 0.92 per nm².", "search": "The learned potential PET-MAD with D3 proposed poses from 80 starts and 24 further moves, and a second search proposed other sites for a product. DFT took a few steps in 13 trials, and went on to relax 5. The search was for the whole molecule, and didn't look for its reactions, whose products may lie much lower. Whichever whole structure was lowest was relaxed further, with a tolerance of 0.005 eV/Å, and 1 that then reacted was dropped, with any similar ones. Starts were put in contact, so a barrier may lie between the gas and a structure here.", "known_errors": "Against 25 measured energies of small molecules on bare MgO, TiO₂ and ZnO, r²SCAN+rVV10 passed our check. It missed them by 0.12 eV on average (20% of their mean), always binding too strongly, and changes between like cases by 0.08 eV (23%). The other methods' errors in the energies were 9% in rev-vdW-DF2, 17% in RPBE-D3, 24% in HSE06-D3 and 19% in ωB97M-V. None of those adsorbates had Br, so this case counts as unchecked. In 76 adsorptions of molecules on silicon and, less often, its oxide and nitride, mostly weak ones, the mean differences from our values corrected to CCSD(T) were 8% (0.05 eV) for r²SCAN+rVV10, 10% for rev-vdW-DF2, 12% for ωB97M-V, 15% for RPBE-D3 and 17% for HSE06-D3. In 70 random cases, two searches that were at least as thorough as this one differed by over 0.05 eV in five (by up to 1.2 eV, or about 50%), and in a sixth only one of them found a minimum with the molecule whole. So a lower structure is missed in a few per cent or more. In 25 cases, 1.3 to 2 times the area moved the energy by 0.02 eV on average (1%), and 0.19 at most. In 27 cases on nine crystalline faces, a slab half as thick again moved it by 0.01 eV on average (1%) and 0.08 at most, but on rutile TiO₂(110) the thickness moved it by up to 0.3 eV (12%).", "notes": ["The crystal's relaxed lattice is up to 2.5% from the measured one (Acta Cryst. B 25, 1420), and the slab's W planes lie 3 to 4% further apart than in that relaxed crystal."], "adsorption_energy_eV": {"r²SCAN+rVV10": -0.61, "rev-vdW-DF2": -0.51, "RPBE-D3": -0.39, "HSE06-D3": -0.57, "ωB97M-V": -0.49}, "agreement": "The 5 functionals agree on the sign. They span 0.22 eV, or 36% of r²SCAN+rVV10's value.", "lower_product_from_another_start": {"about": "So in r²SCAN+rVV10 the whole adsorbate is at best metastable. The barrier to this wasn't calculated and may be high, and other products may lie lower.", "binding": "It is split into Br (bonded to the surface's W) and H (bonded to the surface's O). Within the adsorbate 1 Br–H bond opened.", "energy_from_the_same_zero_eV": {"r²SCAN+rVV10": -0.76, "rev-vdW-DF2": -0.59, "RPBE-D3": -0.16, "HSE06-D3": -0.46, "ωB97M-V": -0.47}}, "log10_of_the_desorption_rate_per_s": {"about": "Only an estimate, which takes the binding energy for the barrier. Its prefactor of 1e15 per second is assumed, and could be off by two or three powers of ten. Each 0.1 eV of error in the energy is about another, and r²SCAN+rVV10 mostly binds too strongly, so the true rate is probably higher, and may lie outside the range. A reaction may come first.", "150 °C": {"r²SCAN+rVV10": 8, "range_over_the_functionals": [8, 10]}, "300 °C": {"r²SCAN+rVV10": 10, "range_over_the_functionals": [10, 12]}}, "in_r²SCAN+rVV10": {"geometry": {"about": "A bond here is a distance within 0.4 Å of the sum of two covalent radii, or 0.3 Å with H.", "binding": "Its Br is bonded to 1 W of the surface. It donates 1 hydrogen bond.", "bonds_to_the_surface": {"adsorbate Br to surface W (which had bonds to 5 O)": {"ang": [3.0], "bond_index_ICOBI": [0.21]}}, "hydrogen_bonds_ang": [{"adsorbate Br–H···O": 1.64}], "height_of_its_lowest_Br_over_the_outermost_O_ang": 0.63, "its_most_changed_bonds_free_and_adsorbed_ang": {"Br–H": [[1.418, 1.479]]}, "largest_move_in_the_slab_but_for_H_ang": {"O": 0.15}, "shortest_distance_to_its_periodic_images_ang": 9.27}, "parts_of_the_energy_eV": {"straining_the_slab": 0.17, "straining_the_adsorbate": 0.04, "joining_the_two_in_those_shapes": -0.82}, "rVV10's_term_within_the_whole_eV": -0.21, "bader_charges_e": {"net_on_the_adsorbate's_atoms": 0.06, "at_its_closest_bonds_before_and_after": {"adsorbate Br": [-0.13, -0.24], "surface W (which had bonds to 5 O)": [3.13, 3.12]}}, "dipole_of_the_free_adsorbate_debye": 0.83, "shift_of_the_vacuum_level_on_adsorption_eV": -0.13, "vibrations": {"about": "Harmonic and unscaled. The slab is fixed but for atoms bonded to the adsorbate (unless 6.5 or more times as heavy as their partner), so some modes are partly the slab's. The zero-point change is with all of it fixed. The adsorbed list has only modes with over 12% of their kinetic energy on the adsorbate. Modes against the surface are rough, and those under 100 cm⁻¹ aren't listed.", "free_per_cm": [2640], "adsorbed_per_cm": [1904, 683, 515], "change_of_zero_point_energy_on_adsorption_eV": 0.04}, "other_relaxed_structures": [{"binding": "Its Br is bonded to 1 W of the surface.", "closest_bonds": ["adsorbate Br to surface W (which had bonds to 5 O), 3.11 Å"], "energy_from_the_same_zero_eV": -0.55}], "structure": {"about": "In Å, from the slab's nearest atom, with z along the outward normal.", "cell_ang": [[10.416, 0.0, 0.0], [-0.042, 10.416, 0.0], [0.0, 0.0, 33.0]], "adsorbate": ["Br 2.39 -1.85 0.67", "H 1.21 -0.98 0.52"], "nearest_atoms_of_the_slab": ["O 0.00 0.00 0.00", "O 1.36 -0.73 -2.20", "W -0.03 0.40 -1.67", "W 2.56 -2.24 -2.30", "O 1.04 -3.28 -1.80", "O 3.65 -3.64 -1.76", "O 3.96 -1.02 -2.13", "O 4.83 0.42 0.07", "O 1.08 1.90 -1.66", "O -1.30 -1.02 -2.21"]}}, "orbital_levels_from_the_vacuum_eV": {"about": "A thin slab's edges differ from a thick crystal's, and may be those of either face. An empty level within 1.2 eV of the vacuum is left out.", "r²SCAN+rVV10": {"clean_slab_over_the_whole_zone": {"highest_filled": -8.24, "lowest_empty": -6.9}, "free_adsorbate": {"highest_filled": -7.74}, "clean_slab_on_the_mesh": {"highest_filled": -8.37, "lowest_empty": -6.31}, "with_the_adsorbate_on_the_mesh": {"highest_filled": -8.25, "lowest_empty": -6.19, "shares_of_those_on_the_adsorbate": [0.11, 0.0]}}, "HSE06": {"clean_slab_over_the_whole_zone": {"highest_filled": -8.99, "lowest_empty": -6.78}, "free_adsorbate": {"highest_filled": -8.37}, "clean_slab_on_the_mesh": {"highest_filled": -9.12, "lowest_empty": -6.17}, "with_the_adsorbate_on_the_mesh": {"highest_filled": -8.86, "lowest_empty": -6.04, "shares_of_those_on_the_adsorbate": [0.85, 0.0]}}}, "runs_below": "They are those on the slab with its adsorbate, and any that ran out of memory. The references' had like inputs, and are left out with their warnings. The first steps were stopped after six on purpose, which the DFT code can call a failure.", "run_times": ["search for poses with the learned potential PET-MAD-S 1.6.0 and D3 (130 atoms): 746 s on 16 vCPUs (AMD EPYC).", "r²SCAN+rVV10 first steps from several poses in the DFT code, 4 runs (130 atoms): 747 to 2,328 s each on 8 vCPUs (AMD EPYC, Intel Xeon).", "r²SCAN+rVV10 relaxation, 6 runs (130 atoms): 126 to 561 s each on 8 vCPUs (AMD EPYC, Intel Xeon).", "relaxations with a learned potential, and not DFT (130 atoms): 26 s on one shared H100.", "r²SCAN+rVV10 forces at displaced structures, for vibrations, in the DFT code, 2 runs (130 atoms): 1,198 to 2,168 s each on 8 vCPUs (AMD EPYC, Intel Xeon).", "r²SCAN+rVV10 single point, 5 runs (130 atoms): 260 to 509 s each on 16 vCPUs (AMD EPYC).", "rev-vdW-DF2 and RPBE single points, 2 runs (130 atoms): 85 to 221 s each on 8 vCPUs (AMD EPYC, Intel Xeon).", "HSE06 single point, 2 runs (130 atoms): 1,251 to 1,259 s each on 16 vCPUs (AMD EPYC, Intel Xeon).", "ωB97M-V single point (130 atoms): 3,108 s on 16 vCPUs (AMD EPYC).", "run in the DFT code that needed more memory: 2,898 s on 16 vCPUs (Intel Xeon).", "ωB97M-V single point (130 atoms): 3,469 s on 32 vCPUs (Intel Xeon)."]}